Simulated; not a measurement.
{"property": "hyperfine couplings of a paramagnetic defect, as ESR and ENDOR would see them", "host": "silicon", "formula": "Si", "defect": "an interstitial Cl", "symbol": "Cl_i", "charge": 0, "spin_S": "1/2", "method": "Every coupling is calculated by DFT, and not measured, in the plane-wave PAW program VASP 6.6.1 (a patched build), with the tensors as in Szász, Hornos, Marsman and Gali (Phys. Rev. B 88, 075202). Each is under its method's name: the screened hybrid HSE06; DD-PBE0, an unscreened hybrid with a share of 1/ε∞ = 0.089 of exact exchange (with ε∞ from HSE06 in our DFT code); the meta-GGA r²SCAN; or the GGA PBEsol. With less exact exchange a trapped carrier tends to spread further. The cell has 216 sites, on r²SCAN's lattice from our DFT code, with the Γ point alone, a cutoff of 280 eV and the PAW files Cl_GW and Si_GW. The starting structure and the spin came from an earlier search over sites, shapes and spins, in r²SCAN and HSE06 in our DFT code. HSE06 relaxed it at that spin, aiming at forces under 0.05 eV/Å. Each method was then made self-consistent at that one structure and spin, from HSE06's orbitals. To show the one k-point's error, which is probably smaller in the hybrids, PBEsol was also run on a 2×2×2 Monkhorst–Pack mesh. It leaves out the frozen core's polarisation at Cl and Si. The calculation is scalar-relativistic, with no spin–orbit coupling, and so has no g shift and no orbital term. It has no vibrations either. Nuclear spins, moments and abundances are from EasySpin's table, after Stone (IAEA INDC(NDS)-0658 and 0650).", "lab_check": "For nuclei other than transition-metal guests' own, the method passed its check against 73 measured couplings of 45 centres: HSE06's median error in a coupling's size was 7%, with 65 within 30%. DD-PBE0's was 7%, r²SCAN's 10% and PBEsol's 19%. HSE06's median error in 16 measured quadrupole couplings' sizes was 8%, and 58 of 71 centres had the point group of their source's model. Signs weren't checked, and many of the measured values were read from abstracts or from others' tables. Another 8 measured centres have no finished calculation.", "known_error": "In tests in HSE06 on a few centres, the largest coupling of the atom with the most spin changed by up to 7% in a cell twice as large (5 centres, in SiC, AlN, Si₃N₄ and HfO₂), by up to 3% with a higher cutoff and finer grids (9 centres), and by under 1% when relaxed further (10). In the first two of those tests, weaker couplings changed by up to 11% and 6%. All of those were at the Γ point. For five more centres in smaller cells of InGaZnO₄, In₂O₃ and ZnO, three of them at a mean-value point, the higher cutoff and finer grids changed none by over 4%. In narrower gaps the spin reaches further, and the errors are larger: for Se⁺ in Si, in PBEsol, 512 sites on a mesh changed the nearest Si's coupling by about 20%, and a weaker one by over a factor of two. Each PAW file was tested on a few small radicals or free ions, against all-electron X2C in PySCF in the same functional, with the coupling's operator by our own code. Each isotope below has VASP's error in a for the worst test with s-like spin, and for the worst with pure p or d spin, whose a comes from polarisation alone, where there was such a test. Those errors are percentages of the all-electron HSE06 value, and a positive one lies on the side away from zero. With p or d spin, much of r²SCAN's and PBEsol's difference from HSE06 in a is this error in the core's treatment, so b and the atoms' spins compare the functionals more fairly. The field gradients weren't tested in that way. Quadrupole couplings of B, Zn, Ga, Ge and In may be somewhat off. Searching 61 defects again, with three times the random moves, found a lower state at 7 of their 183 stable charges (4%).", "definitions": "Couplings are for H = S·A·I, with the state's whole spin S, and include the sign of the isotope's magnetic moment. The isotropic part a is the contact term. The axial part b is half of the dipolar principal value of largest size, so an axial tensor has a + 2b along its axis and a − b across it. At g = 2, 28.0 MHz splits a line by 1 mT. Vzz is the electric field gradient's principal value of largest size, and η is |Vxx − Vyy|/|Vzz|. In the methods other than HSE06, b and Vzz are from the principal values whose axes lie nearest to HSE06's. An atom's spin is the net spin, in electrons, of all the space that is nearer to it than to any other atom, so a vacancy's is shared among its neighbours. The parts by angular momentum are those within its PAW sphere, which misses much of a diffuse orbital and can take in some of a neighbour's. Places are in Å from the defect's middle. They and the axes are in the Cartesian frame of the primitive cell below. A small v is a vacancy.", "notes": ["In HSE06 25% of the net spin lies on the half of the cell's atoms that are furthest from the defect and from its main spins, so the cell is too small for this state, and its couplings would be quite different in a real crystal.", "In PBEsol on the mesh a level is partly filled, or a filled one lies above an empty one, so there the state isn't a gapped ground state at this spin.", "In PBEsol the largest coupling of the atom with the most spin differs between the one k-point and the mesh by 28% of the larger, so the other methods' values may be rough too."], "structure_in_HSE06": {"in_words": "One Cl lies between the sites, with 2 Si at 2.17 Å. Of the host's other atoms, these have drawn apart: Si–Si from 2.36 to 4.03 Å.", "atoms_as_element_x_y_z_spin": ["Cl 0.00 0.00 0.00 0.01", "Si 1.71 -1.20 -0.57 0.07", "Si -0.60 1.16 1.73 0.07", "Si -1.72 2.24 -0.06 0.02", "Si -0.08 -2.28 -1.69 0.02", "Si 2.74 0.63 -1.60 0.02", "Si -1.62 -0.68 2.76 0.02", "Si -1.47 -0.72 -2.83 0.01", "Si -2.85 0.67 -1.45 0.01"]}, "spin_on_all_atoms_by_element": {"HSE06": {"Cl": 0.01, "Si": 0.99}, "DD-PBE0": {"Cl": 0.01, "Si": 0.99}, "r²SCAN": {"Cl": 0.01, "Si": 1.0}, "PBEsol": {"Cl": 0.01, "Si": 0.99}, "PBEsol on the mesh": {"Cl": 0.01, "Si": 0.99}}, "isotopes": {"³⁵Cl": {"I": "3/2", "γ/2π_MHz/T": 4.177, "Q_barn": -0.0817, "natural_abundance_percent": 75.78, "tests_on_radicals": {"with s-like spin": {"all_electron_a_in_HSE06_MHz": 75.1, "VASP's_error_percent": {"HSE06": 2, "r²SCAN": -10, "PBEsol": 9}}, "with pure p spin": {"all_electron_a_in_HSE06_MHz": -17.0, "VASP's_error_percent": {"HSE06": -28, "r²SCAN": 82, "PBEsol": -97}}, "VASP's_error_in_b_in_HSE06_percent": 0}}, "²⁹Si": {"I": "1/2", "γ/2π_MHz/T": -8.465, "natural_abundance_percent": 4.6832, "tests_on_radicals": {"with s-like spin": {"all_electron_a_in_HSE06_MHz": -416, "VASP's_error_percent": {"HSE06": 1, "r²SCAN": -5, "PBEsol": 2}}, "with pure p spin": {"all_electron_a_in_HSE06_MHz": -145, "VASP's_error_percent": {"HSE06": 3, "r²SCAN": -15, "PBEsol": 8}}, "VASP's_error_in_b_in_HSE06_percent": -1}}}, "about_the_shells": "No symmetry was imposed on the runs. The approximate point group has those of the crystal's operations that keep the nearby atoms within 0.07 Å (0.2 Å in a flexible network, if its bonds match), and the main spins and their couplings within 15%, in HSE06 or on a mesh if one was run. Spins and tensors are averaged over it, since the supercell and its k-point often have less symmetry than the defect. Where they split like nuclei by more than that, the group found is too low. A shell is the nuclei of one element that lie about as far from the defect's middle and whose principal values match within about 5% of the largest, by symmetry or by chance. Its values are their mean, and its place, neighbours and axis are those of one of them. Only the defect's own atoms, those with the most spin and the most strongly coupled are given, and none that lies nearly as close to the defect's image in the next cell. The values are for one frozen structure, whose spin can be gathered on fewer atoms than ESR finds. A real centre that hops or tunnels between like distortions shows their average, and one on another of the host's sites may differ.", "approximate_point_group": "C2", "shells": [{"nucleus": "³⁵Cl", "count": 1, "role": "the defect's own", "place_Å": "0.00 0.00 0.00", "from_the_nearest_atom_with_the_most_spin_Å": 2.17, "neighbours": "2 Si at 2.17 Å", "spin_on_each_atom": {"HSE06": 0.006, "DD-PBE0": 0.006, "r²SCAN": 0.005, "PBEsol": 0.005, "PBEsol on the mesh": 0.007}, "spin_in_its_sphere_in_HSE06": {"s": 0.005, "p": -0.005}, "isotropic_a_MHz": {"HSE06": 43.7, "DD-PBE0": 38.3, "r²SCAN": 40.1, "PBEsol": 28.1, "PBEsol on the mesh": 34.3}, "axial_b_MHz": {"HSE06": -1.28, "DD-PBE0": -0.96, "r²SCAN": -1.46, "PBEsol": -0.5, "PBEsol on the mesh": -0.63}, "principal_values_in_HSE06_MHz": [45.2, 44.8, 41.2], "axis_of_b_in_HSE06": "-0.53 0.66 0.53", "quadrupole_coupling_eQVzz/h_MHz": {"HSE06": -34.6, "DD-PBE0": -34.5, "r²SCAN": -34.6, "PBEsol": -33.7, "PBEsol on the mesh": -33.4}, "η_in_HSE06": 0.59}, {"nucleus": "²⁹Si", "count": 2, "role": "the one with the most spin in HSE06", "place_Å": "1.71 -1.20 -0.57", "neighbours": "1 Cl at 2.17 Å and 3 Si at 2.31 to 2.37 Å", "spin_on_each_atom": {"HSE06": 0.069, "DD-PBE0": 0.064, "r²SCAN": 0.07, "PBEsol": 0.051, "PBEsol on the mesh": 0.053}, "spin_in_its_sphere_in_HSE06": {"s": 0.008, "p": 0.017, "d": 0.001}, "isotropic_a_MHz": {"HSE06": -69.9, "DD-PBE0": -66.7, "r²SCAN": -79.3, "PBEsol": -62.5, "PBEsol on the mesh": -41.9}, "axial_b_MHz": {"HSE06": -6.81, "DD-PBE0": -6.18, "r²SCAN": -7.55, "PBEsol": -4.54, "PBEsol on the mesh": -4.91}, "principal_values_in_HSE06_MHz": [-83.5, -63.2, -63.0], "axis_of_b_in_HSE06": "0.63 -0.60 -0.50"}, {"nucleus": "²⁹Si", "count": 2, "place_Å": "5.34 -4.81 1.24", "from_the_nearest_atom_with_the_most_spin_Å": 5.43, "neighbours": "4 Si at 2.34 to 2.36 Å", "spin_on_each_atom": {"HSE06": 0.009, "DD-PBE0": 0.009, "r²SCAN": 0.01, "PBEsol": 0.009, "PBEsol on the mesh": 0.009}, "spin_in_its_sphere_in_HSE06": {"s": 0.002, "p": 0.002}, "isotropic_a_MHz": {"HSE06": -20.0, "DD-PBE0": -18.7, "r²SCAN": -19.8, "PBEsol": -17.5, "PBEsol on the mesh": -15.2}, "axial_b_MHz": {"HSE06": -0.81, "DD-PBE0": -0.8, "r²SCAN": -0.9, "PBEsol": -0.74, "PBEsol on the mesh": -0.66}, "principal_values_in_HSE06_MHz": [-21.6, -19.3, -19.0], "axis_of_b_in_HSE06": "-0.68 0.71 -0.20"}, {"nucleus": "²⁹Si", "count": 2, "place_Å": "-0.08 -2.28 -1.69", "from_the_nearest_atom_with_the_most_spin_Å": 2.37, "neighbours": "4 Si at 2.30 to 2.38 Å", "spin_on_each_atom": {"HSE06": 0.019, "DD-PBE0": 0.019, "r²SCAN": 0.019, "PBEsol": 0.017, "PBEsol on the mesh": 0.015}, "spin_in_its_sphere_in_HSE06": {"s": 0.002, "p": 0.003, "d": 0.001}, "isotropic_a_MHz": {"HSE06": -19.2, "DD-PBE0": -17.5, "r²SCAN": -19.6, "PBEsol": -14.7, "PBEsol on the mesh": -17.1}, "axial_b_MHz": {"HSE06": -1.0, "DD-PBE0": -1.07, "r²SCAN": -1.0, "PBEsol": -1.06, "PBEsol on the mesh": -0.8}, "principal_values_in_HSE06_MHz": [-21.2, -18.3, -18.1], "axis_of_b_in_HSE06": "0.76 0.54 0.36"}, {"nucleus": "²⁹Si", "count": 2, "place_Å": "-0.16 3.43 4.02", "from_the_nearest_atom_with_the_most_spin_Å": 3.25, "neighbours": "4 Si at 2.35 to 2.36 Å", "spin_on_each_atom": {"HSE06": 0.012, "DD-PBE0": 0.011, "r²SCAN": 0.011, "PBEsol": 0.01, "PBEsol on the mesh": 0.011}, "spin_in_its_sphere_in_HSE06": {"s": 0.002, "d": 0.001}, "isotropic_a_MHz": {"HSE06": -17.3, "DD-PBE0": -15.9, "r²SCAN": -17.6, "PBEsol": -13.5, "PBEsol on the mesh": -16.9}, "axial_b_MHz": {"HSE06": 0.42, "DD-PBE0": 0.34, "r²SCAN": 0.56, "PBEsol": 0.22, "PBEsol on the mesh": 0.21}, "principal_values_in_HSE06_MHz": [-18.0, -17.5, -16.5], "axis_of_b_in_HSE06": "0.51 0.61 0.61"}, {"nucleus": "²⁹Si", "count": 4, "place_Å": "-4.28 -0.70 5.39", "from_the_nearest_atom_with_the_most_spin_Å": 5.51, "neighbours": "4 Si at 2.33 to 2.36 Å", "spin_on_each_atom": {"HSE06": 0.006, "DD-PBE0": 0.006, "r²SCAN": 0.006, "PBEsol": 0.006, "PBEsol on the mesh": 0.006}, "spin_in_its_sphere_in_HSE06": {"s": 0.002}, "isotropic_a_MHz": {"HSE06": -14.2, "DD-PBE0": -13.7, "r²SCAN": -14.0, "PBEsol": -13.5, "PBEsol on the mesh": -9.32}, "axial_b_MHz": {"HSE06": -0.45, "DD-PBE0": -0.44, "r²SCAN": -0.51, "PBEsol": -0.41, "PBEsol on the mesh": -0.25}, "principal_values_in_HSE06_MHz": [-15.1, -13.8, -13.7], "axis_of_b_in_HSE06": "0.72 -0.01 -0.70"}, {"nucleus": "²⁹Si", "count": 2, "caution": "Some of these results are doubtful; see the notes after them.", "place_Å": "-0.13 0.64 -4.20", "from_the_nearest_atom_with_the_most_spin_Å": 4.46, "neighbours": "4 Si at 2.35 to 2.36 Å", "spin_on_each_atom": {"HSE06": 0.004, "DD-PBE0": 0.005, "r²SCAN": 0.005, "PBEsol": 0.005, "PBEsol on the mesh": 0.004}, "spin_in_its_sphere_in_HSE06": {"s": 0.002}, "isotropic_a_MHz": {"HSE06": -14.1, "DD-PBE0": -14.1, "r²SCAN": -14.2, "PBEsol": -14.8, "PBEsol on the mesh": -9.71}, "axial_b_MHz": {"HSE06": -0.32, "DD-PBE0": -0.31, "r²SCAN": -0.39, "PBEsol": -0.3, "PBEsol on the mesh": -0.1}, "principal_values_in_HSE06_MHz": [-14.8, -13.9, -13.7], "axis_of_b_in_HSE06": "0.61 -0.56 -0.56", "notes_on_the_results": {"caution": ["Between the one k-point and the mesh, PBEsol differs by over a third in this shell's largest hyperfine coupling, so every method is rough there."]}}, {"nucleus": "²⁹Si", "count": 2, "caution": "Some of these results are doubtful; see the notes after them.", "place_Å": "1.23 -0.71 -5.57", "from_the_nearest_atom_with_the_most_spin_Å": 5.04, "neighbours": "4 Si at 2.36 Å", "spin_on_each_atom": {"HSE06": 0.004, "DD-PBE0": 0.004, "r²SCAN": 0.004, "PBEsol": 0.004, "PBEsol on the mesh": 0.004}, "spin_in_its_sphere_in_HSE06": {"s": 0.002}, "isotropic_a_MHz": {"HSE06": -14.1, "DD-PBE0": -14.0, "r²SCAN": -13.8, "PBEsol": -14.4, "PBEsol on the mesh": -6.7}, "axial_b_MHz": {"HSE06": -0.2, "DD-PBE0": -0.2, "r²SCAN": -0.24, "PBEsol": -0.19, "PBEsol on the mesh": -0.07}, "principal_values_in_HSE06_MHz": [-14.5, -13.9, -13.8], "axis_of_b_in_HSE06": "-0.63 0.68 0.38", "notes_on_the_results": {"caution": ["Between the one k-point and the mesh, PBEsol differs by over a third in this shell's largest hyperfine coupling, so every method is rough there."]}}], "agreement_between_methods": {"about": "Each is against HSE06. The overlap is 1 − Σ|s − s′|/Σ(|s| + |s′|) over all atoms, and is 1 where their spins are the same. The counts and the mean are over the shells above that have a principal value of 5 MHz or more in HSE06, and the mean is of the changes' sizes, in the principal value whose axis lies nearest to that of HSE06's largest.", "DD-PBE0": {"overlap_of_the_atoms'_spins": 0.98, "shells_with_the_same_sign_of_a": "8 of 8", "same_strongest_shell": true, "mean_change_in_the_largest_principal_value_percent": 5}, "r²SCAN": {"overlap_of_the_atoms'_spins": 0.98, "shells_with_the_same_sign_of_a": "8 of 8", "same_strongest_shell": true, "mean_change_in_the_largest_principal_value_percent": 4}, "PBEsol": {"overlap_of_the_atoms'_spins": 0.94, "shells_with_the_same_sign_of_a": "8 of 8", "same_strongest_shell": true, "mean_change_in_the_largest_principal_value_percent": 15}}, "host_crystal": {"space_group": "Fd-3m", "primitive_cell_Å": ["0.0000 2.7221 -2.7221", "-2.7221 -2.7221 0.0000", "0.0000 2.7221 2.7221"], "supercell_matrix": [[-3, -6, -3], [-3, 0, 3], [-3, 0, -3]], "nearest_image_Å": 16.3}, "run_times": ["a rough start in PBEsol or PBEsol+U, an HSE06 relaxation, and the couplings in HSE06 and then in the three other methods, and in PBEsol on a mesh, in VASP (217 atoms): 5,150 s on 32 vCPUs (AMD EPYC)."]}